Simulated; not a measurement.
{"fragment": "NH2", "formula": "H2N", "covered_by": "O*, 8 in the cell, or 7.9 a nm²", "face": "Ru(0001)", "about": "Part of a network of reactions for the thermal atomic layer deposition of Ru on itself. The slab was cut from the crystal at rev-vdW-DF2's lattice (a = 2.711, c = 4.276 Å), and is 6.4 Å thick, with its lowest 50% of atoms held. In rev-vdW-DF2's tests of this slab with Cl, CO and an adatom, a finer k-mesh than the energies' moved an energy of adsorption by up to 0.01 eV (0.5%), a wider cell (where the site was the same) by 0.01 eV (0.6%), and more held layers by 0.07 eV (3.3%), where the percentages are of those energies' mean size.", "method": "Plane-wave PAW DFT in our DFT code. rev-vdW-DF2 made the structures and vibrations, from starts that learned potentials proposed, and r²SCAN+rVV10, optB88-vdW and RPBE are single points on those structures. optB88-vdW is close kin to rev-vdW-DF2, so their agreement shows little. RPBE has no dispersion, so it binds large fragments too weakly, to the slab and to each other. A star marks what is adsorbed. Energies are electronic, with no zero-point energy unless they say so. PET-MAD ran with D3 dispersion. The slab is Ru64, with its lowest 32 atoms held, in a cell of 1.02 nm² by 22.5 Å, with a dipole correction. Its k-mesh is 2×2 shifted for structures and 3×3 shifted for energies, which are extrapolated from a Gaussian smearing of 0.2 eV. Each energy had a search for lower electronic states. rev-vdW-DF2's also tested for a magnet, and the other methods have spin only where it found one. In a bond or a structure the slab's atoms are marked (s) and the layer's (l), and z is from the slab's highest atom under the layer alone. Atoms count as bonded within 1.22 times the sum of their covalent radii plus 0.1 Å, and hollows of different stacking aren't told apart. Wavenumbers are with the slab held still, so by the reduced mass the stretch of a bond to one of its atoms is too low, by up to about half where that atom is much the lighter. The layer is held still too, so the stretch of a heavy atom's bond to one of its light atoms can be several times too low. The layer's copies are spectators, and whatever the equation names is added to them. Every structure has that same count, which stay whole on the slab but are arranged anew, and its energy is taken against the layer alone, as its own search arranged it, which needn't be the lowest way. What is added can squeeze the spectators into the rest of a small cell, which can cost more than on a wide face at this coverage. Only a metal atom that is added, bare or in a complex, may bond to spectators, and not if one of its ligands is their like. Any other bond to one counts as another species, and so as another step. Whether such a layer would form, or last at a process's temperature, isn't tested here.", "the_layer_alone_in_rev-vdW-DF2": {"copies_by_their_bonds": {"O to 3 Ru": 8}}, "known_errors": ["Against 9 binding energies of H, O and small molecules on Ru, Rh and Ir, derived from measurements, the mean absolute error was 0.33 eV (29% of the mean size) in rev-vdW-DF2, 0.49 (43%) in r²SCAN+rVV10, 0.33 (29%) in optB88-vdW and 0.29 (25%) in RPBE. In rev-vdW-DF2, all of them were too strong. RPBE's error is mostly that of NH₃ and two alkanes, which it binds too weakly or not at all. In rev-vdW-DF2, 7 differences between them of over 0.2 eV (0.61 on average) were 25% off, and 100% had the right sign. So rev-vdW-DF2 missed our pass mark (0.2 eV and 25%, with differences under 50% off and 85% right in sign). Trends between faces are barely tested. No measured case had a halogen, a precursor or a large ligand, or was on Mo or a compound.", "That check is of clean faces. Among spectators only two values were checked, water's binding among O on Ru and CO's barrier to burning among O on Rh (with 0.44 of a layer, against the measured 0.5), and the mean absolute error was 0.18 eV (20% of the mean size) in rev-vdW-DF2, 0.33 (37%) in r²SCAN+rVV10, 0.18 (21%) in optB88-vdW and 0.27 (30%) in RPBE. These are too few for a pass.", "A lower arrangement may exist. A fragment that is no step's reactant has seldom had such a start.", "Of 161 random states and tops on covered faces, a search twice as long from another seed found one lower by over 0.1 eV for 29 (18%), by 1.12 eV at most, and only a higher one for 25. It found one for 1 of the 2 that had none.", "In 14 random cases with no spin in the narrower cells, VASP's r²SCAN+rVV10 gave the saddles' heights over their two ends within 0.008 eV of this program's on average (1.0% of their mean size), and 0.04 eV at worst."], "search": "The learned potential PET-MAD relaxed 56 starts, and then 32 changes to the lowest. Some were set aside, as it bonded to a spectator (1 start). Another learned potential relaxed the lowest again. DFT relaxed 3 of the proposed structures.", "reaction": "NH3(g) → NH2* + 0.5 H2(g)", "its_energy_eV": {"covered": {"rev-vdW-DF2": -0.45, "r²SCAN+rVV10": -0.51, "optB88-vdW": -0.43, "RPBE": 0.13, "range": "0.64 eV, 168% of their mean size (0.08 eV without RPBE)", "signs": "differ, but only by RPBE's"}, "clean": {"rev-vdW-DF2": -0.75, "r²SCAN+rVV10": -0.81, "optB88-vdW": -0.73, "RPBE": -0.18}}, "rise_from_the_clean_face_eV": {"rev-vdW-DF2": 0.3, "r²SCAN+rVV10": 0.3, "optB88-vdW": 0.3, "RPBE": 0.31, "range": "0.01 eV, 3% of their mean size (0.00 eV without RPBE)", "signs": "agree"}, "in_rev-vdW-DF2": {"bonded": "N to 2 Ru", "bonded_on_the_clean_face": "N to 2 Ru", "bonds_to_the_slab_Å": {"N1–Ru(s)": [2.08, 2.08]}, "own_bonds_Å": {"N1–H2": 1.02, "N1–H3": 1.03}, "bader_charge_e": -0.22, "bader_charges_e": {"N1": -0.99, "H2": 0.39, "H3": 0.39}, "work_function_eV": {"the_layer_alone": 6.06, "with_it": 5.56}, "wavenumbers_cm-1": "191 355 519 674 711 777 1515 3321 3411", "to_the_nearest_spectators_Å": ["H3–O(l) 2.85", "N1–O(l) 2.92", "N1–O(l) 2.92"], "structure_Å": "N1 0.00 0.00 1.67; H2 -0.72 0.42 2.27; H3 0.71 -0.43 2.27; Ru(s) -0.56 -1.14 0.03; Ru(s) 0.71 1.08 0.03; O(l) 2.11 -2.69 1.22; O(l) -0.57 -2.82 1.18; O(l) 2.11 1.95 1.16"}, "run_times": ["a search for a fragment's layers with the learned potential PET-MAD (82 atoms): 707 s on 16 vCPUs (AMD EPYC).", "anneals by molecular dynamics, and relaxations with a learned potential, and not DFT (72 atoms): 100 s on one shared H100.", "relaxations with a learned potential, and not DFT, 2 runs (72 to 75 atoms): 1 s each on one shared H100.", "rev-vdW-DF2 relaxation of a slab in our DFT code, 7 runs (72 to 75 atoms): 32 to 61 s each on 16 vCPUs (AMD EPYC).", "rev-vdW-DF2 single point on a slab in our DFT code, with a search for lower electronic states, 3 runs (72 to 75 atoms): 19 to 232 s each on 16 vCPUs (AMD EPYC).", "a search for a fragment's poses with the learned potential PET-MAD (67 atoms): 60 s on 16 vCPUs (AMD EPYC).", "a search for a fragment's poses among spectators with the learned potential PET-MAD (75 atoms): 102 s on 16 vCPUs (AMD EPYC).", "r²SCAN+rVV10 single point on a slab in our DFT code, with a search for lower electronic states, 2 runs (72 to 75 atoms): 129 to 134 s each on 16 vCPUs (AMD EPYC).", "optB88-vdW single point on a slab in our DFT code, with a search for lower electronic states, 2 runs (72 to 75 atoms): 36 to 42 s each on 16 vCPUs (AMD EPYC).", "RPBE single point on a slab in our DFT code, with a search for lower electronic states, 2 runs (72 to 75 atoms): 29 to 35 s each on 16 vCPUs (AMD EPYC).", "rev-vdW-DF2 force constants of an adsorbate by finite differences in our DFT code (75 atoms): 222 s on 16 vCPUs (AMD EPYC)."]}